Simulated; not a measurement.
{"formula": "Sr2NpVO6", "space_group": "P2_1/c", "property": "band gap", "method": {"name": "HSE06, without phonons or spin–orbit coupling", "program": "dft", "known_error": "We have no test on such magnets, and in our tests on four magnetic dioxides of actinides HSE06 missed the measured gap by 0.3 eV on average."}, "notes": ["The least direct gap is taken within one spin.", "HSE06 can hold up moments and open a false gap in a compound that is really a metal, as many with one d electron or a mixed valence are.", "Spin–orbit coupling, which is left out, splits a partly filled f shell, and may change this gap markedly.", "Coordinates of k are in the reciprocal axes of the conventional cell.", "The remaining notes are on the crystal's structure and ground state.", "A partly filled 5f shell has several states in r²SCAN, and a calculation can end in one that is up to 0.1 eV per atom above the lowest, with another gap and another ranking of the magnetic orders.", "The ground state's moments on neptunium are the spins alone, without the orbital moments that spin–orbit coupling brings. The real moments on neptunium, and their order, may be quite different, or they may vanish.", "r²SCAN puts the filled 5f levels of neptunium too high and the empty ones too low, so the real gap may be much wider than r²SCAN's, as it was by 1.5 to 2 eV in our tests of three dioxides.", "r²SCAN can choose the wrong magnetic order, or give one to a crystal that really has none."], "values": {"band_gap_eV": 1.91, "gap_type": "indirect", "valence_top_at": "zone-boundary point k = (0.5, 0.5, −0.5)", "conduction_bottom_at": "zone-boundary point k = (0.5, 0, 0)", "least_direct_gap_eV": 2.0, "least_direct_gap_at": "zone-boundary point k = (0.5, 0.5, −0.5)", "band_gap_with_spin_orbit_eV": null}, "structure": {"cell": {"a": 5.79, "b": 5.766, "c": 9.942, "beta": 125.37}, "sites": [["Sr", "4e", 0.2588, 0.0258, 0.7523], ["Np", "2a", 0, 0, 0], ["V", "2d", 0.5, 0, 0.5], ["O", "4e", 0.1901, 0.0139, 0.2599], ["O", "4e", 0.261, 0.7185, 0.0369], ["O", "4e", 0.3311, 0.2327, 0.0369]], "relaxed_in": "r²SCAN", "starting_structure": "a calculated one from the Alexandria database"}, "ground_state": {"method": "r²SCAN", "program": "dft", "energy_above_hull_meV_per_atom": 56, "band_gap_eV": 0.29, "band_gap_with_spin_orbit_eV": 0.27, "magnetic_order": "ferromagnetic"}, "notes_on_the_results": {"notes": ["Both edges belong to the majority spin.", "HSE06 with spin–orbit coupling isn't set up here for magnets. The change that the coupling makes in r²SCAN would leave a gap of 1.89 eV, but what it does to this partly filled shell there needn't hold in HSE06."]}, "run_times": {"this_property": ["HSE06 single point with band energies, 2 runs (20 atoms, 36 k-points, bands at 9 k-points, spin-polarised): 14 to 17 min each on 16 vCPUs (Intel Xeon).", "PBEsol+U single point, 2 runs (20 atoms, 8 k-points, spin-polarised): 16 s to 2.1 min each on 4 vCPUs (Intel Xeon).", "PBEsol+U search for the lowest filling of the orbitals (20 atoms, 8 k-points, spin-polarised, light settings): 2.0 min on 4 vCPUs (Intel Xeon).", "Together these used 8.6 vCPU-hours."]}}